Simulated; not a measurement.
{"formula": "Cs2LiAlP2", "space_group": "Ibam", "property": "relaxed structure and formation energy", "method": {"name": "r²SCAN+rVV10", "program": "dft", "known_error": "On layered crystals in our tests, it missed measured formation enthalpies by 0.08 eV per atom and volumes by 1.9% on average. Its competing phases and elements may have used any of our builds. Put on one zero, their energies agreed within 0.13 meV per atom in nine of ten, but about one magnetic run in fifty ended in another state."}, "notes": ["A learned potential took the relaxation's first steps, and DFT finished it. No distortion of lower symmetry was looked for, except any that an order of spins or orbitals brings, so the crystal may be unstable against one.", "The hull is built from a list of measured and predicted phases of these elements, in the same method. Most of those were relaxed by a learned potential and then loosely by DFT, which in a few left the potential's cell as it was.", "The formation energy is relative to bcc Cs, bcc Li, fcc Al and black P (measured enthalpies usually start from red P or else from white P, which lies higher).", "Our list of phases has no other structure of this formula, so none was compared.", "The gap in r²SCAN+rVV10 is typically 20 to 30% too narrow, by our tests."], "structure": {"cell": {"a": 6.274, "b": 16.487, "c": 6.168}, "sites": [["Cs", "8j", 0.2243, 0.1748, 0], ["Li", "4a", 0, 0, 0.25], ["Al", "4b", 0.5, 0, 0.25], ["P", "8j", 0.2186, 0.4229, 0]], "relaxed_in": "r²SCAN+rVV10", "before_relaxation": {"source": "a calculated one, made by putting other elements into a structure from the Materials Project or the Crystallography Open Database and relaxing it with the learned potential PET-OMat", "space_group": "Ibam", "cell": {"a": 6.345, "b": 16.982, "c": 6.248}, "sites": [["Cs", "8j", 0.2299, 0.1688, 0], ["Li", "4a", 0, 0, 0.25], ["Al", "4b", 0.5, 0, 0.25], ["P", "8j", 0.2188, 0.4251, 0]]}}, "values": {"formation_energy_eV_per_atom": -0.787, "energy_above_hull_meV_per_atom": 0, "cohesive_energy_eV_per_atom": 3.12, "band_gap_eV": 1.76, "gap_is_direct": false, "least_direct_gap_eV": 1.95, "density_g_per_cm3": 3.77, "volume_Å3_per_atom": 26.58, "magnetic_order": "none", "dimensions_of_bonding": 2, "is_polar": false, "nearest_neighbours_Å": {"Al–P": 2.42, "Li–P": 2.67, "Cs–P": 3.49}, "neighbours": {"Cs": "6 P (4 at 3.49 to 3.56 and 2 at 4.09 to 4.17 Å), 2 Li at 3.56 Å, 2 Al at 3.70 Å and 4 Cs (2 at 3.97 and 2 at 4.00 Å)", "Li": "4 P at 2.67 Å [LiP₄ tetrahedron, angles 97 to 123°]", "Al": "4 P at 2.42 Å [AlP₄ tetrahedron, angles 101 to 117°]", "P": "2 Al at 2.42 Å (79° apart), 2 Li at 2.67 Å and 6 Cs (4 at 3.49 to 3.56 and 2 at 4.09 to 4.17 Å)"}, "shortest_distances_of_other_pairs_Å": {"Li–Li": 3.08, "Al–Al": 3.08, "Li–Al": 3.14}, "lowest_mixture_of_other_formulas": [{"formula": "Cs3Al2P3", "space_group": "P2_1/m", "share_of_atoms": 0.444, "formation_energy_eV_per_atom": -0.757, "structure_is_by_analogy": true}, {"formula": "Cs3AlP2", "space_group": "P2_1/c", "share_of_atoms": 0.333, "formation_energy_eV_per_atom": -0.646, "structure_is_from": "the Materials Project"}, {"formula": "Li3P", "space_group": "P6_3/mmc", "share_of_atoms": 0.222, "formation_energy_eV_per_atom": -0.792, "structure_is_from": "the Materials Project"}], "energy_above_that_mixture_meV_per_atom": -59}, "notes_on_the_results": {"notes": ["Through its 4 P, Li shares edges with 2 Li and 2 Al, and corners with 4 Al. Through its 4 P, Al shares edges with 2 Li and 2 Al, and corners with 4 Li. That count leaves out Cs.", "The strongest bonds, judged by their lengths, form layers, and the shortest contact between those is Cs–Cs at 3.97 Å.", "The relaxed crystal is itself among the listed phases, one from Alexandria.", "No moments survive from a start with parallel spins.", "The band gap is indirect, from a point near k = (0.5, 0, 0) to Γ. The least direct gap lies at Γ. Here k is in the reciprocal axes of the conventional cell."]}, "run_times": {"relaxation_and_ground_state": ["The learned potential PET-MAD, first guess at the structure, which DFT may not use (12 atoms): 9 s on 4 vCPUs (AMD EPYC).", "r²SCAN+rVV10 single point, 2 runs (12 atoms): 8 s (32 k-points, spin-polarised) and 13 s (120 k-points) on 4 vCPUs (AMD EPYC).", "r²SCAN+rVV10 relaxation (12 atoms, 32 k-points, 6 steps): 19 s on 4 vCPUs (AMD EPYC).", "r²SCAN+rVV10 single point with band energies (12 atoms, 32 k-points, bands at 60 k-points): 8 s on 16 vCPUs (AMD EPYC).", "r²SCAN+rVV10 single point with band energies (12 atoms, 32 k-points, bands at 11 k-points): 7 s on 4 vCPUs (AMD EPYC).", "Together these used 5.9 vCPU-minutes."]}}